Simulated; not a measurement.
{"material": "AlN with Sc on 33.3% of the cation sites, as a (0001) film at 0% biaxial strain", "series": ["AlN with n Sc on cation sites, in a cell of 48 formula units, as a film at 0% strain: the number n changes", "AlN with 16 X on cation sites, in a cell of 48 formula units, as a film at 0% strain: the element X changes", "AlN with 16 Sc on cation sites, in a cell of 48 formula units, as a film: the strain changes"], "method": "Plane-wave PAW DFT in our DFT code, with static nuclei, in a neutral periodic cell of 48 formula units, Al32Sc16N48. Structures were searched with the learned potential PET-MAD, which also proposed the steps, and relaxed on r²SCAN+rVV10's forces at the k-point (¼, ¼, ¼). Values in r²SCAN, PBEsol and LDA are each relaxed again in that functional, on its own lattice, and HSE06's are single points on the r²SCAN+rVV10 structures. Energies, gaps and charges are taken on four k-points that include Γ, after a search for lower electronic states, which also tries spin in the main method, and in the others if the gap is narrow. A gap is between the last filled and the first empty level there, a defect's included. The smooth cutoff is centred at 570 eV, or 510 eV in HSE06. The film is a bulk cell with no surfaces, whose plane is held at this strain from the same composition's stress-free wurtzite phase (positive is tensile). Its height is free. The cations are in one fixed quasi-random arrangement. Coordinations are Hoppe's effective ones, with their weighted bond lengths. The layered structure is the wurtzite's own cell, relaxed with each column's mean buckling held at zero, so it needn't be a minimum. Two cells' levels are lined up by the mean electrostatic potential at their N atoms. There is no vibrational, surface or interface energy.", "known_errors": ["The checks against measurements give mean differences, for r²SCAN+rVV10 unless another method is named. Our marks were set beforehand. A value's is in brackets, and changes between compositions or stresses have to be within 50% of their size, with 80% going the right way.", "The lattice constant a, against AlScN and GaScN films: 0.8% off on 13 values (mark 1%); the changes are 31% off; 9 of 9 go the right way. This met our marks.", "The ratio c/a, against AlScN, AlBN, GaScN and ZnMgO films: 0.9% off on 20 values (mark 1.5%); the changes are 33% off; 12 of 12 go the right way. This met our marks.", "The HSE06 gap, against AlScN, AlBN, AlYN and ZnMgO films: 12% off on 13 values (mark 10%); the changes are 39% off; 7 of 8 go the right way. This missed our marks.", "The dopant's share past which rock salt is lower than wurtzite, against where it first appears in films: 33% off on 4 values (mark 25%). This missed our marks. It's 49% against 35 to 40% in AlScN, 37% against 58% in ZnMgO, and 19% against 30% in AlCrN.", "Other dopants weren't checked, nor the effects of vacancies or strain.", "VASP's r²SCAN+rVV10 differs by 1% on 7 energies (of 339 meV per formula unit on average).", "In undoped crystals, on 33 energies (of 350 meV per formula unit on average), the differences from the RPA are 3% for r²SCAN+rVV10, 5% for r²SCAN, 9% for PBEsol, 6% for LDA and 4% for HSE06.", "A doped cell's stress-free phases are searched twice, the second time harder. So a lower form may remain.", "Another quasi-random arrangement of the dopants changed 36 energies between phases by 5% on average, and 27 meV per formula unit at most."], "energy_over_the_wurtzite_phase_meV_per_formula_unit": {"layered hexagonal (held flat)": {"r²SCAN+rVV10": 228.8, "r²SCAN": 240.9, "PBEsol": 185.4, "LDA": 176.7, "HSE06": 227.4, "methods_agree_on_the_sign": "yes"}}, "lowest_of_these": {"r²SCAN+rVV10": "wurtzite", "r²SCAN": "wurtzite", "PBEsol": "wurtzite", "LDA": "wurtzite", "HSE06": "wurtzite"}, "changes": {"from": "AlN with Sc on 33.3% of the cation sites, stress-free", "the layered hexagonal (held flat) phase's energy over the wurtzite phase's, in meV per formula unit": {"r²SCAN+rVV10": 153.2, "r²SCAN": 154.6, "PBEsol": 144.7, "LDA": 145.7, "HSE06": 153.3, "methods_agree_on_the_sign": "yes"}, "the wurtzite phase's gap, in eV": {"r²SCAN+rVV10": 0.0, "r²SCAN": 0.0, "PBEsol": 0.0, "LDA": 0.0, "HSE06": 0.0, "methods_agree_on_the_sign": "too close to tell"}, "the wurtzite phase's last filled and first empty levels, in eV": {"HSE06": [0.0, 0.0]}}, "phases": {"wurtzite": {"search": "PET-MAD relaxed 17 starts, of which 17 kept this phase, and r²SCAN+rVV10 refined 1.", "r²SCAN+rVV10": {"a_A": 3.262, "c_A": 4.996, "c_over_a": 1.532, "mean_u": 0.3949, "least_and_most_buckling_of_a_column_A": [0.34, 0.62], "volume_per_cation_site_A3": 23.01, "by_element": {"Al": {"coordination": 4.0, "bond_A": 1.907, "bader_charge_e": 2.49}, "Sc": {"coordination": 4.0, "bond_A": 2.074, "bader_charge_e": 1.88}, "N": {"coordination": 3.8, "bond_A": 1.945, "bader_charge_e": -2.29}}, "mean_stress_in_the_plane_GPa": 0.0}, "r²SCAN": {"a_A": 3.264, "c_A": 5.014}, "PBEsol": {"a_A": 3.268, "c_A": 4.975}, "LDA": {"a_A": 3.246, "c_A": 4.918}, "gap_eV": {"r²SCAN+rVV10": 3.7, "r²SCAN": 3.75, "PBEsol": 3.19, "LDA": 3.14, "HSE06": 4.58}}, "layered hexagonal (held flat)": {"r²SCAN+rVV10": {"a_A": 3.262, "c_A": 4.482, "c_over_a": 1.374, "mean_u": 0.5, "least_and_most_buckling_of_a_column_A": [0.0, 0.0], "volume_per_cation_site_A3": 20.64, "by_element": {"Al": {"coordination": 3.6, "bond_A": 1.861, "bader_charge_e": 2.52}, "Sc": {"coordination": 4.4, "bond_A": 2.043, "bader_charge_e": 1.85}, "N": {"coordination": 3.6, "bond_A": 1.909, "bader_charge_e": -2.29}}, "mean_stress_in_the_plane_GPa": -25.7}, "r²SCAN": {"a_A": 3.264, "c_A": 4.5}, "PBEsol": {"a_A": 3.268, "c_A": 4.458}, "LDA": {"a_A": 3.246, "c_A": 4.406}, "gap_eV": {"r²SCAN+rVV10": 1.72, "r²SCAN": 1.75, "PBEsol": 1.29, "LDA": 1.23, "HSE06": 2.49}, "last_filled_and_first_empty_levels'_shifts_from_the_wurtzite_phase_eV": {"HSE06": [1.46, -0.63]}}}, "r²SCAN+rVV10_structure_of_the_wurtzite_phase": {"cell_A": [[9.785, 0.0, 0.0], [0.0, 11.298, 0.0], [0.0, 0.0, 9.992]], "fractional_positions": {"Al": "0.9988 0.0102 0.0014; 0.1657 0.2441 0.0011; 0.9976 0.1606 0.2520; 0.9935 0.0070 0.5043; 0.1532 0.2534 0.5024; 0.9946 0.1697 0.7526; 0.1624 0.4130 0.7541; 0.9930 0.6715 0.2591; 0.1572 0.9246 0.2567; 0.9910 0.4959 0.5101; 0.9948 0.6687 0.7453; 0.1594 0.9211 0.7506; 0.3325 0.1684 0.2617; 0.5068 0.4079 0.2595; 0.5104 0.2480 0.4997; 0.3390 0.4952 0.0076; 0.5027 0.7468 0.9985; 0.5101 0.9195 0.2587; 0.5134 0.7503 0.5059; 0.5056 0.9121 0.7463; 0.8329 0.2464 0.9998; 0.6704 0.1610 0.2583; 0.6742 0.9982 0.5048; 0.8328 0.2487 0.5048; 0.6744 0.1641 0.7476; 0.8309 0.4130 0.7514; 0.6603 0.4975 0.9987; 0.8371 0.9208 0.2582; 0.6764 0.5014 0.5060; 0.8298 0.7512 0.5066; 0.6729 0.6678 0.7521; 0.8391 0.9215 0.7470", "Sc": "0.1596 0.4111 0.2393; 0.9962 0.4976 0.9833; 0.1598 0.7555 0.0009; 0.1585 0.7541 0.4920; 0.3340 0.9982 0.0037; 0.5018 0.2527 0.0011; 0.3367 0.9984 0.4854; 0.3292 0.1646 0.7347; 0.5050 0.4173 0.7392; 0.3383 0.6718 0.2410; 0.3313 0.4947 0.4872; 0.3332 0.6686 0.7480; 0.6700 0.9996 0.9948; 0.8311 0.4122 0.2471; 0.8327 0.7561 0.9926; 0.6696 0.6678 0.2466", "N": "0.9971 0.0020 0.1934; 0.1650 0.2307 0.1924; 0.9939 0.1677 0.4433; 0.1443 0.4126 0.4459; 0.9993 0.0075 0.6932; 0.1471 0.2560 0.6916; 0.9990 0.1724 0.9436; 0.1805 0.4075 0.9517; 0.9944 0.5168 0.1893; 0.1532 0.7602 0.2160; 0.9815 0.6569 0.4508; 0.1481 0.9297 0.4429; 0.9974 0.4989 0.7074; 0.1525 0.7580 0.7035; 0.9977 0.6680 0.9310; 0.1540 0.9294 0.9409; 0.3365 0.0004 0.2243; 0.5026 0.2431 0.2133; 0.3304 0.1850 0.4559; 0.5204 0.4110 0.4525; 0.3338 0.9828 0.6969; 0.5157 0.2405 0.6895; 0.3256 0.1695 0.9425; 0.4981 0.4260 0.9450; 0.3465 0.4881 0.2053; 0.5061 0.7677 0.1860; 0.3481 0.6762 0.4532; 0.5218 0.9096 0.4470; 0.3179 0.4933 0.6932; 0.5170 0.7513 0.6941; 0.3392 0.6596 0.9661; 0.5009 0.9025 0.9343; 0.6709 0.0005 0.2058; 0.8335 0.2343 0.1906; 0.6721 0.1621 0.4488; 0.8323 0.4124 0.4569; 0.6709 0.9992 0.6974; 0.8334 0.2495 0.6946; 0.6764 0.1711 0.9355; 0.8158 0.4072 0.9441; 0.6543 0.4915 0.1883; 0.8439 0.7623 0.2009; 0.6713 0.6646 0.4544; 0.8365 0.9169 0.4510; 0.6838 0.5087 0.6941; 0.8333 0.7551 0.6999; 0.6581 0.6588 0.9449; 0.8486 0.9287 0.9342"}}, "run_times": ["one phase's search with PET-MAD, and its r²SCAN+rVV10 relaxations in our DFT code (96 atoms): 167 s on 4 vCPUs (AMD EPYC).", "one phase's search with PET-MAD, and its r²SCAN+rVV10 relaxations in our DFT code (96 atoms): 138 s on 8 vCPUs (AMD EPYC).", "one phase's r²SCAN+rVV10 relaxations in our DFT code as a clamped film, with starts and steps from PET-MAD (96 atoms): 161 s on 4 vCPUs (AMD EPYC).", "one route's r²SCAN+rVV10 relaxations and elastic bands in our DFT code, with starts and steps from PET-MAD (96 atoms): 607 s on 8 vCPUs (AMD EPYC).", "r²SCAN+rVV10 single points in our DFT code, with a search for lower electronic states and Bader charges (96 atoms): 208 s on 16 vCPUs (AMD EPYC).", "the phases, bands and saddle relaxed again in r²SCAN, in our DFT code, with steps from PET-MAD (96 atoms): 440 s on 8 vCPUs (AMD EPYC).", "r²SCAN single points in our DFT code, with a search for lower electronic states (96 atoms): 116 s on 16 vCPUs (AMD EPYC).", "the phases, bands and saddle relaxed again in PBEsol, in our DFT code, with steps from PET-MAD (96 atoms): 337 s on 8 vCPUs (AMD EPYC).", "PBEsol single points in our DFT code, with a search for lower electronic states (96 atoms): 21 s on 16 vCPUs (AMD EPYC).", "the phases, bands and saddle relaxed again in LDA, in our DFT code, with steps from PET-MAD (96 atoms): 250 s on 8 vCPUs (AMD EPYC).", "LDA single points in our DFT code, with a search for lower electronic states (96 atoms): 23 s on 16 vCPUs (AMD EPYC).", "HSE06 single points in our DFT code, with a search for lower electronic states (96 atoms): 24 s on one H200."]}